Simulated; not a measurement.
{"title": "Next cycle's ligand exchange, on α-cristobalite SiO₂(101) with 4.9 single silanols per nm²: first GaMe₃ binds at O–H and loses Me as CH₄; then H₂O replaces the grafted group's Me with OH, releasing CH₄ (twice); and in this step ZrCl₄ binds at the grafted group's O–H and loses Cl as HCl", "sort": "next cycle's ligand exchange", "process": "Steps of this sort occur in a precursor's half-cycle of atomic layer deposition. These molecules and this surface are one of many combinations that were calculated for comparison, and need not be a working process.", "equation": "Ga–O–H* + ZrCl₄ → Ga–O–ZrCl₃* + HCl", "notation": "A star marks what is bound to the surface. The atoms before a grafted atom count the surface's hydrogens that its ligands have taken, and it may be bonded to more. Me is methyl.", "surface": "α-cristobalite SiO₂(101) with 4.9 single silanols per nm², carrying the product of O–H* + GaMe₃ → O–GaMe₂* + CH₄, and then of O–GaMe₂* + H₂O → O–GaMe(OH)* + CH₄, and then of O–GaMe(OH)* + H₂O → O–Ga(OH)₂* + CH₄. Its Ga atom is bonded to one O and one OH of the face's own", "molecules": ["GaMe₃, trimethylgallium (TMGa)", "H₂O, water", "ZrCl₄, zirconium tetrachloride", "HCl, hydrogen chloride"], "series": [{"series": "on α-cristobalite SiO₂(101) with 4.9 single silanols per nm²: first GaMe₃ binds at O–H and loses Me as CH₄; then H₂O replaces the grafted group's Me with OH, releasing CH₄ (twice); and in this step MCl₄ binds at the grafted group's O–H and loses Cl as HCl", "what_changes": "the central atom M", "here": "Zr"}, {"series": "on α-cristobalite SiO₂(101) with 4.9 single silanols per nm²: first GaMe₃ binds at O–H and loses Me as CH₄; then H₂O replaces the grafted group's Me with OH, releasing CH₄ (twice); and in this step ZrL₄ binds at the grafted group's O–H and loses L as HL", "what_changes": "the ligand L", "here": "Cl"}, {"series": "on α-cristobalite SiO₂(101) with 4.9 single silanols per nm², at a grafted M–OH: ZrCl₄ binds at O–H and loses Cl as HCl", "what_changes": "the hydroxide or amide that is grafted beneath", "here": "Ga(OH)₂"}], "method": {"slab": "The slab was cut from the bulk crystal, with two sheets of tetrahedra. Its lowest layers are held at the bulk's places, and their cut bonds are capped with H. Its top was annealed with the learned potential PET-MAD-S 1.6, and r²SCAN+rVV10 then chose among several forms. The cell has r²SCAN+rVV10's own lattice constants. For this record DFT relaxed all but the 40 held atoms of the slab's 116 (GaSi₃₂H₁₇O₆₆), in a periodic cell of 12.86 by 12.86 Å at 99° (1.63 nm²) that is 27.5 Å high. Any DFT that went into making the slab beforehand, as for its lattice constants, was done in our DFT code, another plane-wave PAW code.", "dft": "Plane-wave PAW DFT in VASP 6.6.1, with a cutoff of 500 eV, the Γ point alone, Gaussian smearing of 0.01 eV and a dipole correction. Each gas is one molecule in a box, at the same cutoff. The PAW datasets are VASP's Cl_h, Ga_d, H_GW, O_GW_new, Si and Zr_sv_GW, whose projectors are applied in real space on slabs. Structures were converged on r²SCAN+rVV10's own forces, to 0.03 eV/Å unless a doubt says otherwise, by our optimiser, in which a learned potential only chooses the next point. Each energy is then a single point from a fresh start, with its total moment held at a whole number. Where a closed shell on a slab had orbitals that polarise easily, or a narrow gap, a start with opposed moments was tried too, and a triplet if that won, if the gap was narrow or, in r²SCAN+rVV10, if one atom had filled and empty levels close together. A molecule with a small gap was tried at other total moments. Other methods began from r²SCAN+rVV10's moments, and on a slab kept an open shell's total. The lowest state is given, and that search can miss a lower one. The values in HSE06-D3(BJ), rev-vdW-DF2 and RPBE are such single points on r²SCAN+rVV10's structures, and not those methods' own minima or saddles. RPBE has no dispersion term, so can put a state that dispersion binds, as it does a large adsorbed molecule, far too high. Short launches in RPBE start each run, seed its spins, and print the charges of r²SCAN+rVV10's orbitals, which they then hold still. Their energies and forces, of which VASP can warn, aren't used.", "search": "Paths were searched with the potential PET-MAD (PET-MAD-S 1.6, learned from r²SCAN without spin), with D3(BJ) added. From 6 choices of reacting atoms it relaxed 224 poses with the bonds half made, tried to climb from 33 of them to saddles, and drove the bonds from 20 other starts, and found 45 paths, repeats included. The choices were of these sorts: at an OH bonded to one Ga, with that group's own hydrogen; at an OH bonded to one Ga, with the proton of a neighbour, an OH bonded to one Ga. A second learned potential made 163 further searches for saddles and relaxed 200 poses of the adsorbed gas. The path that is given began as the second potential's proposal. 7 of the lowest paths were then tried in DFT. The record gives one that runs downhill from the gas if there is one, and otherwise the lowest, preferring those without side reactions. Each saddle has a negative curvature in DFT, and was followed down on both sides. A lower path, or another reaction altogether, may exist. Any barrier between the gas and the path's start wasn't searched for in DFT.", "zero_point_terms": "They are harmonic, from the vibrations of 8 atoms at and around the reacting bonds, with all the others held. Each is for r²SCAN+rVV10's own states, and needn't suit a method whose value is between others. DFT's are from central differences of 0.03 Å, which soften the turning of an X–H, so that a free H₂'s or HF's reads up to about 200i cm⁻¹. "}, "known_errors": ["This sort of step missed our check against measurements. Against 4 measured apparent activation energies, of silanes with silica's OH and of water with Al–CH₃, with zero-point terms added, r²SCAN+rVV10 was off by 0.27 eV on average (31% of their mean size), and too low in 2. On the same structures the error was 0.26 eV (30%) in HSE06-D3(BJ), 0.28 eV (33%) in rev-vdW-DF2, 0.48 eV (56%) in RPBE. Of 5 differences over 0.3 eV between those cases, r²SCAN+rVV10 had the right sign in 3, and was off by 0.45 eV (55%) on average. One reference was measured in supercritical CO₂, and one is our slope through two measured rates. No barrier of a metal precursor, or on a nitride, was checked. As a rough test of energies, one molecule's ligand exchanges in r²SCAN+rVV10 released this share of a whole cycle's measured heat, which includes the film's condensation: 72% for Al₂O₃. These checks, and any counts of repeated searches, are from calculations in our DFT code, another code. On our DFT code's structures for 81 cases, VASP's barriers and energies differed from that code's by a mean 0.016 eV in r²SCAN+rVV10 (1.4% of their mean size), by 0.009 eV or less in HSE06-D3(BJ) and RPBE (under 1%), and by 0.031 eV in rev-vdW-DF2 (3%). In the 38 quickest of 64 cases that were repeated whole, r²SCAN+rVV10's values differed by a median 0.013 eV (1%). But three of those searches ended with another path or site, and had values up to fourfold, or 1.5 eV, apart.", "In 97 random steps of this kind, searched with one potential, a second search with twice the tries found a path more than 0.1 eV lower, or one with no barrier, in 16, where barriers averaged 0.9 eV. Three slower ones hadn't ended, and neither search can find a mechanism that wasn't among its routes.", "In our DFT code, a finer k-mesh moved barriers and reaction energies by under 0.01 eV on average (under 1%), and by 0.17 eV at most.", "Energies are electronic ones, extrapolated to no smearing, with no zero-point, thermal or entropy terms and no spin–orbit coupling. They hold for this slab and coverage, and the slab's size wasn't varied for this case."], "doubts": ["Some of these results are doubtful; see the notes after them."], "reacting_bonds": {"site_and_mechanism": "at an OH bonded to one Ga, with that group's own hydrogen", "bonds_to_form": ["H113–Cl119", "Zr117–O111"], "bonds_to_break": ["O111–H113"], "bonds_free_to_break_or_stay": ["Zr117–Cl119"]}, "outcome": "One saddle was found on the path. The path's largest rise is from the adsorbed complex to the products apart.", "values": [{"quantity": "barrier", "definition": "The energy of the saddle less that of the adsorbed complex. The path itself starts 0.17 eV above the latter, and no barrier between those two was calculated.", "eV": {"r²SCAN+rVV10": 1.02, "HSE06-D3(BJ)": 1.04, "rev-vdW-DF2": 0.91, "RPBE": 0.87}, "agreement": "The slab's 3 methods with dispersion span 0.13 eV, or 13% of r²SCAN+rVV10's value.", "zero_point_term_to_add_eV": {"r²SCAN+rVV10": -0.1}}, {"quantity": "saddle's energy from the gas", "definition": "The energy of the saddle less that of the reactants apart. It's negative where the saddle lies below the gas's level.", "eV": {"r²SCAN+rVV10": -0.74, "HSE06-D3(BJ)": -0.76, "rev-vdW-DF2": -0.6, "RPBE": 0.51}, "agreement": "The slab's 3 methods with dispersion agree on the sign, and span 0.16 eV, or 22% of r²SCAN+rVV10's value. RPBE, without dispersion, has the opposite sign to r²SCAN+rVV10.", "zero_point_term_to_add_eV": {"r²SCAN+rVV10": -0.08}}, {"quantity": "reverse barrier", "definition": "The energy of the saddle less that of the path's end.", "eV": {"r²SCAN+rVV10": 0.02, "HSE06-D3(BJ)": 0.04, "rev-vdW-DF2": 0.02, "RPBE": 0.04}, "agreement": "The slab's 3 methods with dispersion span 0.02 eV.", "zero_point_term_to_add_eV": {"r²SCAN+rVV10": -0.01}}, {"quantity": "largest rise", "definition": "Each method's own largest rise from one state to a later one, between the reactants and the products, among the states that it calculated. In r²SCAN+rVV10 it's from the adsorbed complex to the products apart.", "eV": {"r²SCAN+rVV10": 1.33, "HSE06-D3(BJ)": 1.3, "rev-vdW-DF2": 1.17, "RPBE": 0.87}, "agreement": "The slab's 3 methods with dispersion span 0.16 eV, or 12% of r²SCAN+rVV10's value.", "zero_point_term_to_add_eV": {"r²SCAN+rVV10": -0.13}}, {"quantity": "adsorption energy", "definition": "The energy of the adsorbed complex less that of the reactants apart. It's negative where the gas binds, before it reacts. Only places near the reacting sites were searched.", "eV": {"r²SCAN+rVV10": -1.76, "HSE06-D3(BJ)": -1.8, "rev-vdW-DF2": -1.5, "RPBE": -0.36}, "agreement": "The slab's 3 methods with dispersion agree on the sign, and span 0.30 eV, or 17% of r²SCAN+rVV10's value. RPBE, without dispersion, has the same sign as r²SCAN+rVV10.", "zero_point_term_to_add_eV": {"r²SCAN+rVV10": 0.02}}, {"quantity": "reaction energy", "definition": "The energy of the products apart less that of the reactants apart. It's negative where the step releases energy. The surface after was relaxed from this path's end, and may not be in its lowest form.", "eV": {"r²SCAN+rVV10": -0.43, "HSE06-D3(BJ)": -0.5, "rev-vdW-DF2": -0.34, "RPBE": 0.2}, "agreement": "The slab's 3 methods with dispersion agree on the sign, and span 0.16 eV, or 37% of r²SCAN+rVV10's value. RPBE, without dispersion, has the opposite sign to r²SCAN+rVV10.", "zero_point_term_to_add_eV": {"r²SCAN+rVV10": -0.1}}, {"quantity": "reaction energy to the lowest product found", "definition": "The same equation's energy, to the lowest product of a separate search over sites and conformers, which a learned potential proposed and DFT relaxed. No path to that product was calculated. This case's series take this value. Its route or site, before it relaxed: at an OH on Ga, with the proton of a neighbour, an OH bonded to one Ga and one Si, with the protons on and beside the graft free to move. In it O97 is bonded to H115 and Si73; O103 is bonded to Si81 and Ga110; O104 is bonded to H112 and Si82; O111 is bonded to H113, Ga110 and Zr117; H112 is bonded to O104; H113 is bonded to O111; O114 is bonded to H116, Ga110 and Zr117; H115 is bonded to O97; H116 is bonded to O114; Zr117 is bonded to O111, O114, Cl118, Cl120 and Cl121.", "eV": {"r²SCAN+rVV10": -0.86, "HSE06-D3(BJ)": -0.89, "rev-vdW-DF2": -0.73, "RPBE": -0.39}, "agreement": "The slab's 3 methods with dispersion agree on the sign, and span 0.16 eV, or 19% of r²SCAN+rVV10's value. RPBE, without dispersion, has the same sign as r²SCAN+rVV10."}, {"quantity": "reaction energy before anything leaves", "definition": "The energy of the path's end less that of the reactants apart.", "eV": {"r²SCAN+rVV10": -0.77, "HSE06-D3(BJ)": -0.8, "rev-vdW-DF2": -0.61, "RPBE": 0.47}, "agreement": "The slab's 3 methods with dispersion agree on the sign, and span 0.19 eV, or 25% of r²SCAN+rVV10's value. RPBE, without dispersion, has the opposite sign to r²SCAN+rVV10.", "zero_point_term_to_add_eV": {"r²SCAN+rVV10": -0.07}}, {"quantity": "desorption energy of what leaves", "definition": "The energy of the products apart less that of the path's end. It includes the surface's relaxation afterwards, and no barrier to it was searched for.", "eV": {"r²SCAN+rVV10": 0.34, "HSE06-D3(BJ)": 0.3, "rev-vdW-DF2": 0.28, "RPBE": -0.27}, "agreement": "The slab's 3 methods with dispersion agree on the sign, and span 0.06 eV, or 18% of r²SCAN+rVV10's value. RPBE, without dispersion, has the opposite sign to r²SCAN+rVV10.", "zero_point_term_to_add_eV": {"r²SCAN+rVV10": -0.03}}], "rate_constants": {"about": "log₁₀ of rates in s⁻¹ over one saddle at one site, by harmonic transition-state theory. Each takes its method's energies, and r²SCAN+rVV10's quantum vibrations of the atoms that the zero-point terms cover, with those under 50 cm⁻¹ raised to that. The spread is that of the methods with dispersion. It isn't the whole error, since tunnelling, other paths, anharmonic motion and the other atoms' entropy are left out. None is given where a barrier is too low for the theory, or from a molecule that the method binds by under 3kT. They haven't been checked against measurements, and aren't rates of growth or etching.", "tables": [{"of": "From the adsorbed complex over the saddle. The molecule can desorb instead, so this doesn't rank gases by how readily they react. The products lie above this saddle, so the whole step can be far slower.", "rates": [{"celsius": 100, "log10_per_second": {"r²SCAN+rVV10": 0.6, "HSE06-D3(BJ)": 0.3, "rev-vdW-DF2": 2.1, "RPBE": 2.6}, "spread_in_decades": 1.8}, {"celsius": 200, "log10_per_second": {"r²SCAN+rVV10": 3.3, "HSE06-D3(BJ)": 3.0, "rev-vdW-DF2": 4.4, "RPBE": 4.9}, "spread_in_decades": 1.4}, {"celsius": 300, "log10_per_second": {"r²SCAN+rVV10": 5.0, "HSE06-D3(BJ)": 4.8, "rev-vdW-DF2": 6.0, "RPBE": 6.3}, "spread_in_decades": 1.2}, {"celsius": 400, "log10_per_second": {"r²SCAN+rVV10": 6.2, "HSE06-D3(BJ)": 6.1, "rev-vdW-DF2": 7.1, "RPBE": 7.4}, "spread_in_decades": 1.0}]}, {"of": "Backwards from the path's end over the saddle. The molecule can desorb instead, so this doesn't rank gases by how readily they react.", "rates": [{"celsius": 100, "log10_per_second": {"r²SCAN+rVV10": null, "HSE06-D3(BJ)": 11.6, "rev-vdW-DF2": null, "RPBE": null}}, {"celsius": 200, "log10_per_second": {"r²SCAN+rVV10": null, "HSE06-D3(BJ)": 11.7, "rev-vdW-DF2": null, "RPBE": null}}, {"celsius": 300, "log10_per_second": {"r²SCAN+rVV10": null, "HSE06-D3(BJ)": 11.7, "rev-vdW-DF2": null, "RPBE": null}}, {"celsius": 400, "log10_per_second": {"r²SCAN+rVV10": null, "HSE06-D3(BJ)": 11.8, "rev-vdW-DF2": null, "RPBE": null}}]}]}, "notes": ["In the search for the lowest product the protons around the graft could move. So its bridging O usually keeps an H, with a neighbouring group having lost one instead, and the graft can gain a further bond to the surface. The equation shows neither.", "HSE06-D3(BJ)'s exact exchange is on VASP's coarser grid (PRECFOCK = Fast). "], "states": {"about": "All of these are r²SCAN+rVV10's, unless a key names another method. An atom's number is its place in the cell, and a bonded neighbour is any atom within about 1.3 times the sum of the covalent radii, which at a saddle can be a mere contact. Energies count from the surface before the step, with any arriving gas far away. An imaginary wavenumber is from DFT's curvature along a direction that the optimiser's model gave, so its size is roughly a lower limit. Stiff vibrations are the harmonic ones above 1300 cm⁻¹, of the atoms around the reacting bonds alone. A slab's gap and edges are those of the whole thin slab at its k-points, surface states and underside included, so they aren't the material's own. Where a molecule has no bound empty level, its LUMO is a state of its box. The dipole is the whole cell's, and is positive where its positive end is on top. Bader's charges are from VASP's smooth valence density, in basins that critic2 found, and in tests lay up to 0.23 e from those of our DFT code (about 6% of Si's, and 10% of H's). ", "in_order": [{"state": "the surface before the step", "is": "a minimum", "lengths_Å": {"O111–H113": 0.96}, "stiff_vibrations_per_cm": [3830], "bonded_neighbours_Å": {"O111": "H113 0.96, Ga110 1.80", "H113": "O111 0.96"}, "bader_charges_e": {"O111": -1.27, "H113": 0.64}, "gap_eV": {"r²SCAN+rVV10": 6.05, "HSE06-D3(BJ)": 7.13}, "band_edges_from_the_vacuum_eV": {"r²SCAN+rVV10": {"highest_filled": -7.76, "lowest_empty": -1.7}, "HSE06-D3(BJ)": {"highest_filled": -8.66, "lowest_empty": -1.53}}, "dipole_e_Å": 0.15}, {"state": "the arriving gas", "is": "a molecule of ZrCl₄", "lengths_Å": {"Zr117–Cl119": 2.32}, "bonded_neighbours_Å": {"Zr117": "Cl120 2.32, Cl119 2.32, Cl118 2.32, Cl121 2.32", "Cl119": "Zr117 2.32"}, "bader_charges_e": {"Zr117": 2.34, "Cl119": -0.59}, "homo_lumo_gap_eV": {"r²SCAN+rVV10": 5.3, "HSE06-D3(BJ)": 6.2}}, {"state": "the adsorbed complex", "is": "a minimum off the path, the lowest that was found with the gas whole, which may lie at another site", "energy_eV": -1.76, "lengths_Å": {"Zr117–Cl119": 2.39, "Zr117–O114": 2.25, "Zr117–O97": 2.4}, "stiff_vibrations_per_cm": [3820], "bonded_neighbours_Å": {"O97": "H115 0.98, Si73 1.67, Zr117 2.40", "O114": "H116 0.97, Ga110 1.87, Zr117 2.25", "Zr117": "O114 2.25, O97 2.40, Cl121 2.33, Cl118 2.37, Cl119 2.39, Cl120 2.54", "Cl119": "Zr117 2.39"}, "bader_charges_e": {"O97": -1.5, "O114": -1.33, "Zr117": 2.47, "Cl119": -0.63, "sum over the atoms from the gas": -0.03}, "gap_eV": {"r²SCAN+rVV10": 4.7, "HSE06-D3(BJ)": 5.63}, "dipole_e_Å": -0.52, "other_bonds_since_the_reactants": "O97–Zr117 and O114–Zr117 formed"}, {"state": "the path's start", "is": "a minimum", "energy_eV": -1.59, "lengths_Å": {"H113–Cl119": 2.51, "Zr117–O111": 2.29, "O111–H113": 0.97, "Zr117–Cl119": 2.41}, "other_bonds_since_the_reactants": "O104–Zr117 formed"}, {"state": "the saddle", "is": "a saddle", "energy_eV": -0.74, "lengths_Å": {"H113–Cl119": 1.3, "Zr117–O111": 1.97, "O111–H113": 1.95, "Zr117–Cl119": 2.96}, "angles_deg": {"O111–H113–Cl119": 130, "Zr117–Cl119–H113": 69, "H113–O111–Zr117": 90, "Cl119–Zr117–O111": 71}, "stiff_vibrations_per_cm": [2672], "bonded_neighbours_Å": {"O111": "Ga110 1.79, Zr117 1.97", "H113": "Cl119 1.30", "Zr117": "O111 1.97, O104 2.31, Cl118 2.35, Cl120 2.39, Cl121 2.44, Cl119 2.96", "Cl119": "H113 1.30, Zr117 2.96"}, "bader_charges_e": {"O111": -1.24, "H113": 0.38, "Zr117": 2.49, "Cl119": -0.37}, "gap_eV": {"r²SCAN+rVV10": 4.69, "HSE06-D3(BJ)": 5.65}, "dipole_e_Å": -0.58, "other_bonds_since_the_reactants": "O104–Zr117 formed"}, {"state": "the path's end", "is": "a minimum", "energy_eV": -0.77, "lengths_Å": {"H113–Cl119": 1.29, "Zr117–O111": 1.93, "O111–H113": 3.19, "Zr117–Cl119": 2.99}, "stiff_vibrations_per_cm": [2903], "bonded_neighbours_Å": {"O111": "Ga110 1.78, Zr117 1.93", "H113": "Cl119 1.29", "Zr117": "O111 1.93, O104 2.29, Cl118 2.37, Cl120 2.39, Cl121 2.47, Cl119 2.99", "Cl119": "H113 1.29, Zr117 2.99"}, "bader_charges_e": {"O111": -1.22, "H113": 0.33, "Zr117": 2.49, "Cl119": -0.3}, "gap_eV": {"r²SCAN+rVV10": 4.71, "HSE06-D3(BJ)": 5.67}, "dipole_e_Å": -0.46, "other_bonds_since_the_reactants": "O104–Zr117 formed"}, {"state": "the surface after the step", "is": "a minimum", "lengths_Å": {"Zr117–O111": 1.9}, "bonded_neighbours_Å": {"O111": "Ga110 1.79, Zr117 1.90", "Zr117": "O111 1.90, O104 2.41, Cl118 2.35, Cl121 2.38, Cl120 2.42"}, "bader_charges_e": {"O111": -1.22, "Zr117": 2.47}, "gap_eV": {"r²SCAN+rVV10": 4.95, "HSE06-D3(BJ)": 5.89}, "band_edges_from_the_vacuum_eV": {"r²SCAN+rVV10": {"highest_filled": -7.99, "lowest_empty": -3.05}, "HSE06-D3(BJ)": {"highest_filled": -8.62, "lowest_empty": -2.73}}, "dipole_e_Å": -0.65, "other_bonds_since_the_reactants": "O104–Zr117 formed"}, {"state": "the leaving gas", "is": "a molecule of HCl", "lengths_Å": {"H113–Cl119": 1.28}, "stiff_vibrations_per_cm": [2972], "bonded_neighbours_Å": {"H113": "Cl119 1.28", "Cl119": "H113 1.28"}, "bader_charges_e": {"H113": 0.28, "Cl119": -0.28}, "homo_lumo_gap_eV": {"r²SCAN+rVV10": 7.8, "HSE06-D3(BJ)": 8.31}}]}, "structures": {"about": "Positions in Å of the reacting groups and the atoms that hold them, with the vacuum along +z. The slab is periodic in its plane, so two bonded atoms may be printed a cell apart. The minima and saddles are r²SCAN+rVV10's.", "the path's start": "O104 1.23 14.43 14.06; Ga110 2.77 11.27 14.94; O111 2.67 12.78 16.00; H113 3.54 13.16 16.17; Zr117 1.25 14.53 16.39; Cl118 1.26 14.29 18.72; Cl119 3.36 15.66 16.13; Cl120 -0.42 12.78 15.97; Cl121 -0.17 16.43 16.07", "the saddle": "O104 1.23 14.31 14.02; Ga110 2.77 11.34 14.97; O111 2.58 12.82 15.96; H113 4.11 14.04 15.85; Zr117 1.40 14.35 16.32; Cl118 1.83 14.68 18.61; Cl119 4.12 15.34 15.71; Cl120 -0.71 13.22 16.35; Cl121 0.77 16.65 15.76", "the path's end": "O104 1.24 14.31 14.02; Ga110 2.76 11.36 14.98; O111 2.43 12.79 15.99; H113 4.57 15.08 16.57; Zr117 1.42 14.41 16.30; Cl118 2.20 14.92 18.48; Cl119 4.09 15.48 15.45; Cl120 -0.76 13.46 16.55; Cl121 0.76 16.70 15.66"}, "notes_on_the_results": {"doubts": ["The prepared hydroxide is metastable. "]}, "run_times": ["search for the lowest product with the learned potential PET-MAD and D3(BJ), 4 runs (121 to 125 atoms): 587 to 871 s each on 16 vCPUs (AMD EPYC, Intel Xeon).", "first guesses at the step's saddles with the learned potential PET-MAD and D3(BJ), 4 runs (121 to 125 atoms): 324 to 611 s each on 16 vCPUs (AMD EPYC, Intel Xeon).", "relaxations with a learned potential, and not DFT, 5 runs (116 to 121 atoms): 32 to 57 s each on one shared H100.", "checks of the proposed structures with the learned potential PET-MAD and D3(BJ), 5 runs (121 to 125 atoms): 37 to 404 s each on 8 vCPUs (AMD EPYC, Intel Xeon).", "r²SCAN+rVV10 relaxation in VASP, with the learned potential PET-MAD choosing the steps, 26 runs (112 to 121 atoms): 328 to 1,668 s each on 32 vCPUs (AMD EPYC, Intel Xeon).", "r²SCAN+rVV10 single point in VASP, after a rough start in RPBE, 29 runs (112 to 121 atoms): 240 to 1,970 s each on 32 vCPUs (AMD EPYC, Intel Xeon).", "r²SCAN+rVV10 relaxation of a molecule in VASP, with the learned potential PET-MAD choosing the steps, 4 runs (2 to 13 atoms): 73 to 440 s each on 8 vCPUs (AMD EPYC, Intel Xeon).", "r²SCAN+rVV10 single point of a molecule in VASP, after a rough start in RPBE, 4 runs (2 to 13 atoms): 86 to 241 s each on 8 vCPUs (AMD EPYC, Intel Xeon).", "search for the step's paths with the learned potential PET-MAD and D3(BJ) (121 atoms): 3,593 s on 16 vCPUs (Intel Xeon).", "searches for saddles and their ends with a learned potential, and not DFT, 3 runs (121 atoms): 26 to 350 s each on one shared H100.", "turning groups about their bonds, with no energies: 3 s on 4 vCPUs (Intel Xeon).", "r²SCAN+rVV10 search for saddles and their ends in VASP, with the learned potential PET-MAD choosing the steps (121 atoms): 9,773 s on 32 vCPUs (AMD EPYC).", "relaxations with the learned potential PET-MAD and D3(BJ), 2 runs (119 atoms): 88 to 299 s each on 16 vCPUs (Intel Xeon).", "rev-vdW-DF2 single point in VASP, after a rough start in RPBE, 6 runs (116 to 121 atoms): 270 to 1,194 s each on 16 vCPUs (AMD EPYC, Intel Xeon).", "RPBE single point in VASP, after a rough start in RPBE, 6 runs (116 to 121 atoms): 276 to 854 s each on 16 vCPUs (AMD EPYC).", "HSE06-D3(BJ) single point in VASP, after a rough start in RPBE, 6 runs (116 to 121 atoms): 536 to 2,845 s each on 32 vCPUs (AMD EPYC, Intel Xeon).", "rev-vdW-DF2 single point of a molecule in VASP, after a rough start in RPBE, 2 runs (2 to 5 atoms): 30 to 103 s each on 8 vCPUs (AMD EPYC).", "RPBE single point of a molecule in VASP, after a rough start in RPBE, 2 runs (2 to 5 atoms): 13 to 34 s each on 8 vCPUs (AMD EPYC).", "HSE06-D3(BJ) single point of a molecule in VASP, after a rough start in RPBE, 2 runs (2 to 5 atoms): 18 to 48 s each on 8 vCPUs (AMD EPYC).", "r²SCAN+rVV10 force constants by finite differences in VASP, 5 runs (116 to 121 atoms): 2,784 to 9,100 s each on 32 vCPUs (AMD EPYC, Intel Xeon).", "r²SCAN+rVV10 force constants by finite differences in VASP, 2 runs (2 to 5 atoms): 223 to 1,954 s each on 8 vCPUs (AMD EPYC)."]}